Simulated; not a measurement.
{"formula": "Sc2TiInC", "space_group": "P4/mmm", "property": "orbital make-up of the electronic states", "method": {"name": "r²SCAN, with Löwdin's projections of the states", "program": "our DFT code", "known_error": "In our tests on 61 crystals, our DFT code and VASP agreed within 0.05 eV on a centre and 1 point on a share nine times in ten, but another choice of orbitals often changes a share by 10 to 60% of itself, and typically moves a centre by 0.1 eV, or by 0.3 for an early metal's d and 0.7 for a metal's p."}, "notes": ["Our DFT code projects the states on free atoms' orbitals, made orthogonal by Löwdin's method, and our own script averages over energy, so counts and shares are approximate.", "A shell's centre is the mean energy of the middle 80% of its filled states, over all its element's atoms, and its marks are the means around their 10% and 90% points. Its count includes its share of the bonds, so a formally empty shell has one too.", "Energies are from the Fermi level, and states are counted down to −17 eV. A shell may have gaps between its marks, so its centre is a mean and needn't be a level. Weight in a distant band can pull a mark far out, and the centre too.", "Densities of states are of both spins, and are converged to about 5%, except beside narrow peaks and in dips. Those at the Fermi level are averaged over about 0.1 eV, so beside a steep edge they take in its tail.", "The rest of the states lies in shells that aren't named, such as most elements' outer s, or in no orbital, as between the atoms. Most metals' empty p shells aren't projected on, so their neighbours' counts and shares take in part of that weight.", "The d shell of Sc is wide enough to take in part of the neighbours' states, so its weight in the filled states and at the Fermi level can be too high.", "These states are calculated without spin–orbit coupling, which would split In 5p."], "caution": "The crystal's structure or ground state is in some doubt; see the notes after the results.", "structure": {"cell": {"a": 4.513, "c": 4.283}, "sites": [["Sc", "2e", 0, 0.5, 0.5], ["Ti", "1a", 0, 0, 0], ["In", "1c", 0.5, 0.5, 0], ["C", "1b", 0, 0, 0.5]], "relaxed_in": "r²SCAN", "starting_structure": "a calculated one from the Alexandria database"}, "values": {"filled_shells": {"Sc 3d": {"electrons_per_atom": 1.8, "centre_eV": -2.17, "lower_mark_eV": null, "upper_mark_eV": -0.5}, "Ti 3d": {"electrons_per_atom": 2.7, "centre_eV": -1.85, "lower_mark_eV": -5.1, "upper_mark_eV": -0.2}, "In 5s": {"electrons_per_atom": 1.2, "centre_eV": -6.1, "lower_mark_eV": -6.8, "upper_mark_eV": -4.1}, "In 5p": {"electrons_per_atom": 2.8, "centre_eV": -1.96, "lower_mark_eV": -4.1, "upper_mark_eV": -1.0}, "C 2p": {"electrons_per_atom": 3.5, "centre_eV": -2.98, "lower_mark_eV": -4.3, "upper_mark_eV": -1.9}}, "states_at_the_fermi_level_per_eV_per_atom": 0.42, "mean_states_per_eV_per_atom_in_ranges_from_the_fermi_level": {"−1.5 to 0 eV": 0.55, "−0.3 to 0 eV": 0.43, "0 to 0.3 eV": 0.5, "0 to 1.5 eV": 0.75}, "shares_at_the_fermi_level_percent": {"Ti 3d": 54, "Sc 3d": 39, "C 2p": 2, "In 5p": 1, "the rest": 4}, "states_at_the_fermi_level_per_eV_per_atom_of_its_element": {"Sc 3d": 0.41, "Ti 3d": 1.14, "In 5s": 0.002, "In 5p": 0.019, "C 2p": 0.042}}, "ground_state": {"method": "r²SCAN", "program": "our DFT code", "energy_above_hull_meV_per_atom": 32, "magnetic_order": "antiferromagnetic", "kind_of_order_is_decided_in_this_method": false}, "notes_on_the_results": {"notes": ["Part of Sc 3d lies far down, among the s bands, which pull its lower mark down to −6.4 eV, so that isn't given as a value.", "Within 1.5 eV of the Fermi level the density of states, per eV and atom and averaged over about 0.1 eV, is highest (1.10) at −1.35 eV. It stays above half of that from −2.43 to −0.98 eV, which reaches beyond those 1.5 eV. Within 1.5 eV of the Fermi level it is lowest (0.15) at −0.55 eV.", "The remaining notes are on the crystal's structure and ground state.", "The magnetic order is undecided, since the lowest states are too close to rank with confidence. Only some starts reach its moments, and DFT often gives such a metal moments that the real one lacks, so this one's may not be real."]}, "run_times": {"this_property": ["Our DFT code, r²SCAN single point with density of states (10 atoms, 288 k-points, 1,815-point k-mesh for the density of states, spin-polarised): 40 s on 16 vCPUs (AMD EPYC)."]}}